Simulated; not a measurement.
{"formula": "SiB3", "space_group": "Imma", "property": "point defect", "of": {"defect": "interstitial H"}, "method": {"name": "r²SCAN supercell at one k-point, searched from several starting structures in PBEsol, corrected for its size, and set against HSE06's band edges", "program": "VASP 6.6.1, with our DFT code for the band edges and the permittivity, and pydefect 0.10.1 for the correction", "known_error": "Hydrogen's levels were 0.07 eV from measured ones on average in eight semiconductors; formation energies were 0.5 eV off for Schottky and Frenkel pairs, nearly all in halides, and a like calculation of neutral oxygen vacancies was 0.8 eV off."}, "notes": ["Charges from +1 to −1 were calculated, in a supercell of 128 atoms whose images lie 10.4 Å apart. There, at one mean-value k-point, away from Γ, VASP relaxed 15 defect structures with PBEsol, and then, with r²SCAN, the best at each charge that the defect held. A relaxation stops, often at its first step in the second functional, once it is predicted to gain under 4 meV more in the first or 8 meV in the second, and that gain is counted. One that runs out of steps may have up to 50 meV left. The size correction (after Kumagai and Oba) uses a static permittivity of 8.9 to 15.3 by axis.", "H₂ is taken as no richer than at 1000 K and 1 bar, and all else is at 0 K.", "Only its likeliest places were calculated, so a lower one may have been missed. Only the nearest neighbours are listed, so longer bonds may be left out.", "The remaining notes are on the crystal's structure and ground state.", "The gap in r²SCAN is typically 20 to 30% too narrow, by our tests."], "values": {"host_band_gap_eV": 2.18, "stable_charges": [1, -1], "further_charges_may_be_stable": true, "transition_levels": [{"charges": "+1/-1", "above_valence_band_eV": 1.67, "below_conduction_band_eV": 0.51}], "formation_energy_with_fermi_level_at_valence_band_top_eV": {"+1": 0.32, "0": 2.0, "-1": 3.66}, "formation_energy_with_fermi_level_in_mid_gap_eV": 1.41, "growth_for_these_energies": {"favours_the_defect": "most", "chemical_potentials_from_elements_at_0_K_eV": {"H": -0.71}, "in_equilibrium_with": ["H₂ gas at 1000 K and 1 bar"]}, "capture_of_a_carrier": {"charge_before": -1, "captures": "hole", "zero_phonon_line_eV": 1.66, "relaxation_energy_eV": 0.06, "mean_phonon_energy_meV": null, "huang_rhys_factor": null, "classical_barrier_to_nonradiative_capture_eV": null, "emission_peak_if_radiative_eV": 1.6, "emission_width_at_300_K_eV": 0.14}}, "structure": {"cell": {"a": 8.363, "b": 12.555, "c": 6.205}, "sites": [["Si", "8h", 0, 0.1545, 0.0025], ["Si", "8i", 0.2315, 0.25, 0.5637], ["B", "8h", 0, 0.0691, 0.7286], ["B", "8h", 0, 0.0744, 0.2764], ["B", "16j", 0.1107, 0.1126, 0.5027], ["B", "16j", 0.1749, 0.0016, 0.3447]], "relaxed_in": "r²SCAN", "starting_structure": "a calculated one from the Materials Project"}, "ground_state": {"method": "r²SCAN", "program": "our DFT code", "energy_above_hull_meV_per_atom": 0, "magnetic_order": "none"}, "notes_on_the_results": {"notes": ["Aligned by the mean electrostatic potential, HSE06's valence-band top lies 0.53 eV below r²SCAN's, and its conduction-band bottom 0.11 eV above r²SCAN's, whose gap is 1.54 eV with the supercell's settings. Unless it is said below, a deep level stays put while those edges move, so its depth changes by that edge's shift.", "The level (+1/−1) takes more than one electron at once, but there the charge 0 lies 0.01 eV higher, so near that a negative U isn't shown.", "At a charge of +1, it has 1 B at 1.28 Å. At a charge of −1, it has 2 Si at 1.73 Å.", "At a charge of −1 the defect can capture a hole from the valence-band top, which frees 1.66 eV. The atoms then move, by 0.4 amu^½ Å in mass-weighted distance, and give 0.06 eV to phonons, so the emission peaks at 1.60 eV. Of that relaxation, 0.02 eV is the correction for the cell's size, mostly for the ions' polarisation beyond it. The motion and its forces are only those within the cell. They relax too little within the cell for the phonons' energy to be told from noise, but by a classical estimate the band is 0.14 eV wide at half its height at 300 K. As it came, that energy is 63 meV, for a Huang–Rhys factor of 1.0, which is only for information. The two states' parabolas cross 9.9 eV up, which is the classical barrier to capture without light. Any error in HSE06's gap passes into these energies. This capture is at the level (0/−1), 1.66 eV above the valence-band top and 0.52 eV below the conduction-band bottom. That isn't among the levels above, since the state at a charge of 0 misses being stable by 0.01 eV where it comes nearest. In that state, with one unpaired electron and 41% of the atoms' spin on two Si and one H, it has 2 Si at 1.74 Å. With so little relaxation the barrier can't be told from noise either. In our tests in GaN, this method's emission peaks were 0.15 to 0.9 eV too low."]}, "run_times": {"this_property": ["Our DFT code, r²SCAN single point (32 atoms, 32 k-points): 9 s on 4 vCPUs (AMD EPYC).", "Our DFT code, HSE06 single point with band energies (32 atoms, 36 k-points, bands at 2 k-points): 71 s on 16 vCPUs (AMD EPYC).", "Our DFT code, r²SCAN single point with band energies (32 atoms, 75 k-points, bands at 4 k-points): 5 s on 16 vCPUs (AMD EPYC).", "Our DFT code, r²SCAN DFPT Γ-point phonons, permittivity and Born charges with their ground state (32 atoms, 72 k-points, further k-points of its own for the field's response): 85 s on 16 vCPUs (AMD EPYC).", "pydefect, finite-size charge corrections, 16 runs: 2 to 3 s each on 4 vCPUs, summing to 43 s.", "Its runs, timed or not, include those on the perfect crystal, and any on an element, but not those behind its hull of competing phases."]}}